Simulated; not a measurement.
{"formula": "CaAu2SiTe4", "space_group": "I222", "property": "Mössbauer parameters", "of": {"nucleus": "197Au"}, "method": {"name": "r²SCAN+rVV10", "program": "dft", "known_error": "Those of linear gold(I) were 11 to 38% too small, and those of square-planar gold(III) up to 1.9 mm/s off, most of all where the measured one is near zero."}, "notes": ["Spin–orbit coupling is left out, which can move the gradients at and beside Au and Te. In our tests it moved some heavy elements' by next to nothing, and Bi's in Bi₂Se₃ by over half.", "The remaining notes are on the crystal's structure and ground state.", "Without spin–orbit coupling, a narrow gap in r²SCAN+rVV10 of a compound of Sb, Te, Hg or Tl can be too wide as well as too narrow."], "structure": {"cell": {"a": 7.111, "b": 7.618, "c": 9.038}, "sites": [["Ca", "2a", 0, 0, 0], ["Au", "4h", 0.5, 0.3025, 0], ["Si", "2d", 0, 0.5, 0], ["Te", "8k", 0.2022, 0.31, 0.1677]], "relaxed_in": "r²SCAN+rVV10", "starting_structure": "a calculated one from the Alexandria database"}, "values": {"sites": {"Au": {"isomer_shift_mm_per_s": null, "quadrupole_splitting_mm_per_s": -4.14, "Vzz_1e21_V_per_m2": -39.0, "asymmetry": 0.06, "Vzz_axis": "towards a neighbouring Te"}}}, "ground_state": {"method": "r²SCAN+rVV10", "program": "dft", "energy_above_hull_meV_per_atom": 96, "magnetic_order": "none"}, "notes_on_the_results": {"notes": ["The parameters are for atoms at rest. Velocities are for the γ ray of 77.3 keV. The splitting has the sign of eQVzz, for the ground level's tabulated quadrupole moment Q of +547 mb (Stone, IAEA, INDC(NDS)-0833, 2021).", "At Au the isomer shift comes out as +2.02 mm/s.", "By Löwdin's projections in the DFT code, Au's d orbitals hold 9.78 electrons, and dxy + dx²−y² − (dxz + dyz)/2 − dz² is +0.15, with z along the axis of Vzz. These counts move charge from anions to cations, so they compare only between sites with like neighbours, and to about 0.03 electron. A positive imbalance makes Vzz more positive, but uneven p orbitals, which aren't counted, often outweigh it.", "The isomer shift is against a source in Pt, from the density at the nucleus by a straight line that is fitted to the measured shifts of 12 sites. It misses those by nearly a fifth of their range, so the shift isn't given as a value."]}, "run_times": {"this_property": ["r²SCAN+rVV10 single point with electric field gradients (8 atoms, 144 k-points): 46 s on 4 vCPUs (Intel Xeon).", "r²SCAN+rVV10 single point (8 atoms, 144 k-points): 39 s on 4 vCPUs (AMD EPYC).", "Together these used 5.7 vCPU-minutes."]}}